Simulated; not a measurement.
{"material": "monolayer InSe on CuZn(110)", "family": "contacts to monolayer semiconductors", "design": {"channel": "InSe", "contact": "CuZn", "face": null}, "system": "monolayer InSe on CuZn(110)", "channel": "InSe", "contact": "CuZn", "contact_structure": "B2", "contact_face": "(110)", "method": "One unstrained sheet on a slab of the contact, relaxed in r²SCAN+rVV10 by our DFT code, with 0.1 eV of Gaussian smearing, from a structure that the learned potential PET-MAD had chosen and relaxed. The free sheet's HSE06 band edges, with spin–orbit shifts from r²SCAN in VASP, are placed by the electrostatic potential at the sheet's innermost atoms. The values are the cells' weighted mean.", "check_against_measurements": {"summary": "Against published spectra of 18 monolayers on clean conductors (such as those of Bruix et al.), hole barriers were 0.20 eV off (root mean square, and 0.64 at worst), and the change from one channel to another 0.13 eV off, while three monolayer transistors' electron barriers (Xing et al. and Liu et al.) were 0.16 to 0.63 eV under the calculated ones. The change from one contact to another is much less sure: in those spectra it was 0.23 eV off, no better than predicting no change (0.20), and in devices, mostly of thicker flakes that were calculated as one sheet, it was 0.34 eV off against 0.42, a gain that rests on one laboratory's series, with only 5 of 14 large calculated changes measured at half their size or more. One more measured contact gave no result, as its relaxation didn't settle. A later comparison, with one spectrum each of MoSSe, WSSe, PtTe₂, phosphorene, arsenene and PbI₂ (such as that of Sakano et al.), was worse: their hole barriers were 0.38 eV off (0.73 for phosphorene), and a change of channel 0.41 eV, against 0.73 for predicting none. Beyond those, only the dichalcogenides of Mo and W, PtSe₂, InSe and GaSe were compared. The other properties, the metallic compounds and most of the other contacts weren't.", "properties": {"electron barrier": {"bar": "missed, with an error of 0.23 eV in a change of contact in spectra, against 0.20 for predicting no change, though it met the bar in devices and, over all the spectra, for a change of channel", "least_change_taken_as_resolved": "0.45 eV"}, "hole barrier": {"bar": "missed, with an error of 0.23 eV in a change of contact in spectra, against 0.20 for predicting no change, though it met the bar in devices and, over all the spectra, for a change of channel", "least_change_taken_as_resolved": "0.45 eV"}}, "failed": {"a barrier's change between two contacts, against spectra": "an error in a change of 0.23 eV, against a bar of 0.40 and 0.20 for predicting no change, though it beat that against devices"}}, "limits": "This is an ideal, clean and static contact to an undoped sheet, unlike a metal that is evaporated straight onto one. The free sheet's edges are moved rigidly, which leaves out the contact's screening of the gap and the mixing of their states. Barriers read from transistors can be far lower. Only pure Fe, Co and Ni have spin, and no charge density wave is looked for, though a contact's free top layer can relax into one. The sheet can shift one thin slab's work function by up to about 0.3 eV.", "caution": "Some of these results are doubtful; see the notes after them.", "definitions": "The electron barrier is the sheet's conduction edge less the Fermi level, and the hole barrier the Fermi level less its valence edge. The spacing is between the two facing planes of atoms. The work of separation parts the two without letting either relax.", "free_sheet": {"structure": "GaSe type", "lattice_A": [4.007, 4.007], "ionisation_energy_eV": 6.473, "electron_affinity_eV": 4.061}, "values": {"electron_barrier_eV": 0.252, "hole_barrier_eV": 2.16, "work_function_of_slab_underside_eV": 4.875, "vacuum_level_change_on_adding_sheet_eV": -0.463, "rigid_work_of_separation_J_per_m2": 0.47, "spacing_between_outer_planes_A": 2.669}, "cells": [{"contact_thickness": "5 planes", "contact_strains": [0.0237, -0.0249], "area_A2": 83.44, "weight": 0.5, "values": {"electron_barrier_eV": 0.25, "hole_barrier_eV": 2.162, "work_function_of_slab_underside_eV": 4.864, "vacuum_level_change_on_adding_sheet_eV": -0.457, "rigid_work_of_separation_J_per_m2": 0.468, "spacing_between_outer_planes_A": 2.683}, "largest_force_eV_per_A": 0.021, "structure_from_learned_potential": {"cell_A": [[4.007, 0.0, 0.0], [0.0, 20.822, 0.0], [0.0, 0.0, 30.538]], "symbols": ["In", "In", "Se", "Se", "In", "In", "Se", "Se", "In", "In", "Se", "Se", "In", "In", "Se", "Se", "In", "In", "Se", "Se", "In", "In", "Se", "Se", "Zn", "Zn", "Zn", "Zn", "Zn", "Zn", "Zn", "Cu", "Cu", "Cu", "Cu", "Cu", "Cu", "Cu", "Zn", "Zn", "Zn", "Zn", "Zn", "Zn", "Zn", "Cu", "Cu", "Cu", "Cu", "Cu", "Cu", "Cu", "Zn", "Zn", "Zn", "Zn", "Zn", "Zn", "Zn", "Cu", "Cu", "Cu", "Cu", "Cu", "Cu", "Cu", "Zn", "Zn", "Zn", "Zn", "Zn", "Zn", "Zn", "Cu", "Cu", "Cu", "Cu", "Cu", "Cu", "Cu", "Zn", "Zn", "Zn", "Zn", "Zn", "Zn", "Zn", "Cu", "Cu", "Cu", "Cu", "Cu", "Cu", "Cu"], "positions_A": [[0.022, 0.221, 22.152], [0.022, 0.149, 19.322], [0.022, 2.521, 23.464], [0.024, 2.539, 18.127], [2.026, 3.723, 22.228], [2.027, 3.721, 19.423], [2.029, 6.019, 23.538], [2.029, 6.002, 18.03], [0.025, 7.158, 22.234], [0.025, 7.098, 19.424], [0.021, 9.507, 23.451], [0.018, 9.424, 18.114], [2.025, 10.665, 22.17], [2.021, 10.658, 19.353], [2.026, 12.961, 23.476], [2.025, 12.966, 17.984], [0.023, 14.118, 22.195], [0.021, 14.083, 19.375], [0.024, 16.423, 23.493], [0.024, 16.409, 18.068], [2.028, 17.581, 22.214], [2.027, 17.541, 19.406], [2.026, 19.91, 23.457], [2.026, 19.804, 17.969], [0.008, 0.019, 15.282], [0.006, 2.979, 15.44], [0.008, 5.946, 15.299], [0.006, 8.919, 15.429], [0.008, 11.88, 15.289], [0.008, 14.871, 15.312], [0.008, 17.849, 15.323], [2.01, 1.508, 15.179], [2.01, 4.439, 15.211], [2.01, 7.458, 15.223], [2.01, 10.394, 15.174], [2.012, 13.383, 15.382], [2.012, 16.356, 15.186], [2.012, 19.335, 15.372], [2.004, 0.0, 13.237], [2.004, 2.974, 13.237], [2.004, 5.949, 13.237], [2.004, 8.924, 13.237], [2.004, 11.898, 13.237], [2.004, 14.873, 13.237], [2.004, 17.847, 13.237], [0.0, 1.487, 13.239], [0.0, 4.462, 13.239], [0.0, 7.436, 13.239], [0.0, 10.411, 13.239], [0.0, 13.385, 13.239], [0.0, 16.36, 13.239], [0.0, 19.334, 13.239], [0.0, 0.0, 11.184], [0.0, 2.974, 11.184], [0.0, 5.949, 11.184], [0.0, 8.924, 11.184], [0.0, 11.898, 11.184], [0.0, 14.873, 11.184], [0.0, 17.847, 11.184], [2.004, 1.487, 11.221], [2.004, 4.462, 11.221], [2.004, 7.436, 11.221], [2.004, 10.411, 11.221], [2.004, 13.385, 11.221], [2.004, 16.36, 11.221], [2.004, 19.334, 11.221], [2.004, 0.0, 9.19], [2.004, 2.974, 9.19], [2.004, 5.949, 9.19], [2.004, 8.924, 9.19], [2.004, 11.898, 9.19], [2.004, 14.873, 9.19], [2.004, 17.847, 9.19], [0.0, 1.487, 9.13], [0.0, 4.462, 9.13], [0.0, 7.436, 9.13], [0.0, 10.411, 9.13], [0.0, 13.385, 9.13], [0.0, 16.36, 9.13], [0.0, 19.334, 9.13], [0.0, 0.0, 7.0], [0.0, 2.974, 7.0], [0.0, 5.949, 7.0], [0.0, 8.924, 7.0], [0.0, 11.898, 7.0], [0.0, 14.873, 7.0], [0.0, 17.847, 7.0], [2.004, 1.487, 7.184], [2.004, 4.462, 7.184], [2.004, 7.436, 7.184], [2.004, 10.411, 7.184], [2.004, 13.385, 7.184], [2.004, 16.36, 7.184], [2.004, 19.334, 7.184]]}, "structure_after_dft": {"cell_A": [[4.007, 0.0, 0.0], [0.0, 20.822, 0.0], [0.0, 0.0, 30.538]], "symbols": ["In", "In", "Se", "Se", "In", "In", "Se", "Se", "In", "In", "Se", "Se", "In", "In", "Se", "Se", "In", "In", "Se", "Se", "In", "In", "Se", "Se", "Zn", "Zn", "Zn", "Zn", "Zn", "Zn", "Zn", "Cu", "Cu", "Cu", "Cu", "Cu", "Cu", "Cu", "Zn", "Zn", "Zn", "Zn", "Zn", "Zn", "Zn", "Cu", "Cu", "Cu", "Cu", "Cu", "Cu", "Cu", "Zn", "Zn", "Zn", "Zn", "Zn", "Zn", "Zn", "Cu", "Cu", "Cu", "Cu", "Cu", "Cu", "Cu", "Zn", "Zn", "Zn", "Zn", "Zn", "Zn", "Zn", "Cu", "Cu", "Cu", "Cu", "Cu", "Cu", "Cu", "Zn", "Zn", "Zn", "Zn", "Zn", "Zn", "Zn", "Cu", "Cu", "Cu", "Cu", "Cu", "Cu", "Cu"], "positions_A": [[0.018, 0.208, 22.058], [0.015, 0.153, 19.246], [0.019, 2.506, 23.368], [0.017, 2.549, 18.063], [2.023, 3.705, 22.14], [2.021, 3.747, 19.346], [2.023, 6.006, 23.433], [2.022, 6.012, 17.908], [0.02, 7.136, 22.131], [0.018, 7.101, 19.327], [0.019, 9.484, 23.344], [0.016, 9.44, 18.039], [2.022, 10.65, 22.083], [2.02, 10.673, 19.281], [2.022, 12.945, 23.384], [2.019, 12.989, 17.922], [0.018, 14.104, 22.114], [0.016, 14.115, 19.306], [0.02, 16.412, 23.397], [0.019, 16.421, 17.956], [2.023, 17.553, 22.113], [2.022, 17.555, 19.313], [2.022, 19.888, 23.344], [2.018, 19.821, 17.885], [0.004, 0.018, 15.248], [0.004, 2.978, 15.388], [0.004, 5.946, 15.266], [0.004, 8.922, 15.373], [0.004, 11.884, 15.258], [0.003, 14.866, 15.28], [0.003, 17.853, 15.293], [2.007, 1.504, 15.198], [2.007, 4.452, 15.227], [2.007, 7.444, 15.243], [2.007, 10.398, 15.19], [2.007, 13.375, 15.376], [2.007, 16.356, 15.208], [2.007, 19.348, 15.361], [2.004, 0.0, 13.262], [2.004, 2.974, 13.262], [2.004, 5.949, 13.262], [2.004, 8.924, 13.262], [2.004, 11.898, 13.262], [2.004, 14.873, 13.262], [2.004, 17.847, 13.262], [0.0, 1.487, 13.246], [0.0, 4.462, 13.246], [0.0, 7.436, 13.246], [0.0, 10.411, 13.246], [0.0, 13.385, 13.246], [0.0, 16.36, 13.246], [0.0, 19.334, 13.246], [0.0, 0.0, 11.22], [0.0, 2.974, 11.22], [0.0, 5.949, 11.22], [0.0, 8.924, 11.22], [0.0, 11.898, 11.22], [0.0, 14.873, 11.22], [0.0, 17.847, 11.22], [2.004, 1.487, 11.252], [2.004, 4.462, 11.252], [2.004, 7.436, 11.252], [2.004, 10.411, 11.252], [2.004, 13.385, 11.252], [2.004, 16.36, 11.252], [2.004, 19.334, 11.252], [2.004, 0.0, 9.232], [2.004, 2.974, 9.232], [2.004, 5.949, 9.232], [2.004, 8.924, 9.232], [2.004, 11.898, 9.232], [2.004, 14.873, 9.232], [2.004, 17.847, 9.232], [0.0, 1.487, 9.184], [0.0, 4.462, 9.184], [0.0, 7.436, 9.184], [0.0, 10.411, 9.184], [0.0, 13.385, 9.184], [0.0, 16.36, 9.184], [0.0, 19.334, 9.184], [0.0, 0.0, 7.072], [0.0, 2.974, 7.072], [0.0, 5.949, 7.072], [0.0, 8.924, 7.072], [0.0, 11.898, 7.072], [0.0, 14.873, 7.072], [0.0, 17.847, 7.072], [2.004, 1.487, 7.255], [2.004, 4.462, 7.255], [2.004, 7.436, 7.255], [2.004, 10.411, 7.255], [2.004, 13.385, 7.255], [2.004, 16.36, 7.255], [2.004, 19.334, 7.255]]}}, {"contact_thickness": "6 planes", "contact_strains": [0.0237, -0.0249], "area_A2": 83.44, "weight": 0.5, "values": {"electron_barrier_eV": 0.254, "hole_barrier_eV": 2.158, "work_function_of_slab_underside_eV": 4.886, "vacuum_level_change_on_adding_sheet_eV": -0.469, "rigid_work_of_separation_J_per_m2": 0.473, "spacing_between_outer_planes_A": 2.656}, "largest_force_eV_per_A": 0.025, "structure_from_learned_potential": {"cell_A": [[4.007, 0.0, 0.0], [0.0, 20.822, 0.0], [0.0, 0.0, 32.652]], "symbols": ["In", "In", "Se", "Se", "In", "In", "Se", "Se", "In", "In", "Se", "Se", "In", "In", "Se", "Se", "In", "In", "Se", "Se", "In", "In", "Se", "Se", "Zn", "Zn", "Zn", "Zn", "Zn", "Zn", "Zn", "Cu", "Cu", "Cu", "Cu", "Cu", "Cu", "Cu", "Zn", "Zn", "Zn", "Zn", "Zn", "Zn", "Zn", "Cu", "Cu", "Cu", "Cu", "Cu", "Cu", "Cu", "Zn", "Zn", "Zn", "Zn", "Zn", "Zn", "Zn", "Cu", "Cu", "Cu", "Cu", "Cu", "Cu", "Cu", "Zn", "Zn", "Zn", "Zn", "Zn", "Zn", "Zn", "Cu", "Cu", "Cu", "Cu", "Cu", "Cu", "Cu", "Zn", "Zn", "Zn", "Zn", "Zn", "Zn", "Zn", "Cu", "Cu", "Cu", "Cu", "Cu", "Cu", "Cu", "Zn", "Zn", "Zn", "Zn", "Zn", "Zn", "Zn", "Cu", "Cu", "Cu", "Cu", "Cu", "Cu", "Cu"], "positions_A": [[2.02, 3.723, 24.346], [1.998, 3.739, 21.539], [2.021, 6.022, 25.652], [1.996, 6.016, 20.154], [4.025, 7.165, 24.349], [3.999, 7.114, 21.54], [4.033, 9.521, 25.556], [4.011, 9.427, 20.21], [2.03, 10.665, 24.262], [2.007, 10.668, 21.443], [2.03, 12.982, 25.53], [2.021, 12.96, 20.041], [4.034, 14.12, 24.234], [4.024, 14.096, 21.417], [4.036, 16.433, 25.511], [4.025, 16.421, 20.091], [2.033, 17.585, 24.231], [2.02, 17.562, 21.428], [2.025, 19.896, 25.505], [2.018, 19.839, 20.016], [4.028, 21.048, 24.22], [4.021, 20.993, 21.387], [4.023, 23.33, 25.568], [4.003, 23.398, 20.225], [0.005, 0.022, 17.396], [0.004, 2.976, 17.556], [0.008, 5.947, 17.426], [0.007, 8.925, 17.544], [0.007, 11.875, 17.405], [0.006, 14.872, 17.422], [0.006, 17.843, 17.432], [2.006, 1.51, 17.215], [2.009, 4.436, 17.24], [2.011, 7.464, 17.258], [2.009, 10.394, 17.209], [2.01, 13.382, 17.411], [2.01, 16.354, 17.214], [2.009, 19.331, 17.395], [2.004, 0.0, 15.255], [2.004, 2.974, 15.255], [2.004, 5.949, 15.255], [2.004, 8.924, 15.255], [2.004, 11.898, 15.255], [2.004, 14.873, 15.255], [2.004, 17.847, 15.255], [0.0, 1.487, 15.377], [0.0, 4.462, 15.377], [0.0, 7.436, 15.377], [0.0, 10.411, 15.377], [0.0, 13.385, 15.377], [0.0, 16.36, 15.377], [0.0, 19.334, 15.377], [0.0, 0.0, 13.322], [0.0, 2.974, 13.322], [0.0, 5.949, 13.322], [0.0, 8.924, 13.322], [0.0, 11.898, 13.322], [0.0, 14.873, 13.322], [0.0, 17.847, 13.322], [2.004, 1.487, 13.215], [2.004, 4.462, 13.215], [2.004, 7.436, 13.215], [2.004, 10.411, 13.215], [2.004, 13.385, 13.215], [2.004, 16.36, 13.215], [2.004, 19.334, 13.215], [2.004, 0.0, 11.176], [2.004, 2.974, 11.176], [2.004, 5.949, 11.176], [2.004, 8.924, 11.176], [2.004, 11.898, 11.176], [2.004, 14.873, 11.176], [2.004, 17.847, 11.176], [0.0, 1.487, 11.287], [0.0, 4.462, 11.287], [0.0, 7.436, 11.287], [0.0, 10.411, 11.287], [0.0, 13.385, 11.287], [0.0, 16.36, 11.287], [0.0, 19.334, 11.287], [0.0, 0.0, 9.238], [0.0, 2.974, 9.238], [0.0, 5.949, 9.238], [0.0, 8.924, 9.238], [0.0, 11.898, 9.238], [0.0, 14.873, 9.238], [0.0, 17.847, 9.238], [2.004, 1.487, 9.121], [2.004, 4.462, 9.121], [2.004, 7.436, 9.121], [2.004, 10.411, 9.121], [2.004, 13.385, 9.121], [2.004, 16.36, 9.121], [2.004, 19.334, 9.121], [2.004, 0.0, 7.0], [2.004, 2.974, 7.0], [2.004, 5.949, 7.0], [2.004, 8.924, 7.0], [2.004, 11.898, 7.0], [2.004, 14.873, 7.0], [2.004, 17.847, 7.0], [0.0, 1.487, 7.223], [0.0, 4.462, 7.223], [0.0, 7.436, 7.223], [0.0, 10.411, 7.223], [0.0, 13.385, 7.223], [0.0, 16.36, 7.223], [0.0, 19.334, 7.223]]}, "structure_after_dft": {"cell_A": [[4.007, 0.0, 0.0], [0.0, 20.822, 0.0], [0.0, 0.0, 32.652]], "symbols": ["In", "In", "Se", "Se", "In", "In", "Se", "Se", "In", "In", "Se", "Se", "In", "In", "Se", "Se", "In", "In", "Se", "Se", "In", "In", "Se", "Se", "Zn", "Zn", "Zn", "Zn", "Zn", "Zn", "Zn", "Cu", "Cu", "Cu", "Cu", "Cu", "Cu", "Cu", "Zn", "Zn", "Zn", "Zn", "Zn", "Zn", "Zn", "Cu", "Cu", "Cu", "Cu", "Cu", "Cu", "Cu", "Zn", "Zn", "Zn", "Zn", "Zn", "Zn", "Zn", "Cu", "Cu", "Cu", "Cu", "Cu", "Cu", "Cu", "Zn", "Zn", "Zn", "Zn", "Zn", "Zn", "Zn", "Cu", "Cu", "Cu", "Cu", "Cu", "Cu", "Cu", "Zn", "Zn", "Zn", "Zn", "Zn", "Zn", "Zn", "Cu", "Cu", "Cu", "Cu", "Cu", "Cu", "Cu", "Zn", "Zn", "Zn", "Zn", "Zn", "Zn", "Zn", "Cu", "Cu", "Cu", "Cu", "Cu", "Cu", "Cu"], "positions_A": [[2.017, 3.715, 24.211], [2.017, 3.768, 21.413], [2.018, 6.016, 25.503], [2.017, 6.025, 19.956], [4.022, 7.146, 24.202], [4.021, 7.104, 21.394], [4.02, 9.492, 25.42], [4.02, 9.451, 20.114], [2.016, 10.659, 24.16], [2.017, 10.686, 21.357], [2.017, 12.955, 25.459], [2.015, 13.0, 19.996], [4.02, 14.117, 24.191], [4.019, 14.129, 21.382], [4.02, 16.424, 25.474], [4.021, 16.43, 20.011], [2.017, 17.562, 24.186], [2.017, 17.559, 21.384], [2.017, 19.894, 25.422], [2.015, 19.831, 19.96], [4.02, 21.042, 24.141], [4.02, 20.979, 21.33], [4.021, 23.342, 25.444], [4.02, 23.376, 20.138], [0.001, 0.019, 17.355], [0.001, 2.976, 17.49], [0.001, 5.944, 17.372], [0.001, 8.922, 17.472], [0.001, 11.883, 17.365], [0.001, 14.866, 17.384], [0.001, 17.855, 17.398], [2.005, 1.503, 17.282], [2.004, 4.452, 17.311], [2.004, 7.442, 17.331], [2.005, 10.4, 17.275], [2.005, 13.37, 17.458], [2.005, 16.357, 17.295], [2.005, 19.352, 17.44], [2.004, 0.0, 15.337], [2.004, 2.974, 15.337], [2.004, 5.949, 15.337], [2.004, 8.924, 15.337], [2.004, 11.898, 15.337], [2.004, 14.873, 15.337], [2.004, 17.847, 15.337], [0.0, 1.487, 15.36], [0.0, 4.462, 15.36], [0.0, 7.436, 15.36], [0.0, 10.411, 15.36], [0.0, 13.385, 15.36], [0.0, 16.36, 15.36], [0.0, 19.334, 15.36], [0.0, 0.0, 13.337], [0.0, 2.974, 13.337], [0.0, 5.949, 13.337], [0.0, 8.924, 13.337], [0.0, 11.898, 13.337], [0.0, 14.873, 13.337], [0.0, 17.847, 13.337], [2.004, 1.487, 13.309], [2.004, 4.462, 13.309], [2.004, 7.436, 13.309], [2.004, 10.411, 13.309], [2.004, 13.385, 13.309], [2.004, 16.36, 13.309], [2.004, 19.334, 13.309], [2.004, 0.0, 11.27], [2.004, 2.974, 11.27], [2.004, 5.949, 11.27], [2.004, 8.924, 11.27], [2.004, 11.898, 11.27], [2.004, 14.873, 11.27], [2.004, 17.847, 11.27], [0.0, 1.487, 11.318], [0.0, 4.462, 11.318], [0.0, 7.436, 11.318], [0.0, 10.411, 11.318], [0.0, 13.385, 11.318], [0.0, 16.36, 11.318], [0.0, 19.334, 11.318], [0.0, 0.0, 9.288], [0.0, 2.974, 9.288], [0.0, 5.949, 9.288], [0.0, 8.924, 9.288], [0.0, 11.898, 9.288], [0.0, 14.873, 9.288], [0.0, 17.847, 9.288], [2.004, 1.487, 9.224], [2.004, 4.462, 9.224], [2.004, 7.436, 9.224], [2.004, 10.411, 9.224], [2.004, 13.385, 9.224], [2.004, 16.36, 9.224], [2.004, 19.334, 9.224], [2.004, 0.0, 7.111], [2.004, 2.974, 7.111], [2.004, 5.949, 7.111], [2.004, 8.924, 7.111], [2.004, 11.898, 7.111], [2.004, 14.873, 7.111], [2.004, 17.847, 7.111], [0.0, 1.487, 7.299], [0.0, 4.462, 7.299], [0.0, 7.436, 7.299], [0.0, 10.411, 7.299], [0.0, 13.385, 7.299], [0.0, 16.36, 7.299], [0.0, 19.334, 7.299]]}}], "notes_on_the_results": {"notes": ["some of the sheet's atoms lie about a bond's length from the contact's, so mixed states may lie in its gap"]}, "run_times": ["starting structure from the learned potential PET-MAD, 2 runs (94 to 108 atoms): 59 to 90 s each on 16 vCPUs (AMD EPYC).", "r²SCAN+rVV10 relaxation in our DFT code (94 atoms): 1,893 s on 16 vCPUs (AMD EPYC).", "r²SCAN+rVV10 single point in our DFT code, 2 runs (94 to 108 atoms): 164 to 221 s each on 60 vCPUs (AMD EPYC, Intel Xeon).", "r²SCAN+rVV10 single points on the whole and its two parts in our DFT code (94 atoms): 911 s on 16 vCPUs (AMD EPYC).", "r²SCAN+rVV10 relaxation in our DFT code (108 atoms): 1,259 s on 60 vCPUs (AMD EPYC).", "r²SCAN+rVV10 single points on the whole and its two parts in our DFT code (108 atoms): 449 s on 60 vCPUs (AMD EPYC)."]}